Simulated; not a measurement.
{"formula": "ZrAuAl", "space_group": "P-6m2", "property": "plasma frequency and Fermi velocity", "method": {"name": "r²SCAN", "program": "The DFT code and BoltzTraP2 26.3.1", "known_error": "In our tests on 28 metals, its plasma frequencies missed the measured ones by 13% in the median and were mostly too high, most of all in the magnets Fe and FeSn, at 1.7 and 2.6 times the measured."}, "notes": ["BoltzTraP2 interpolated the bands from 297 irreducible k-points. The sums over the Fermi surface are at 300 K, without spin–orbit coupling. The plasma frequency is Drude's, unscreened. All electrons are taken to have one mean free path λ, which isn't calculated. Correlations that make electrons heavier are left out."], "caution": "The crystal's structure or ground state is in some doubt; see the notes after the results.", "values": {"plasma_frequency_eV": 4.25, "rms_fermi_velocity_1e5_m_per_s": 5.06, "resistivity_times_mean_free_path_1e-16_ohm_m2": 14.4, "lowest_plasma_frequency_eV": 3.69, "highest_plasma_frequency_eV": 5.19, "resistivity_times_mean_free_path_along_best_axis_1e-16_ohm_m2": 10.9, "resistivity_times_mean_free_path_along_worst_axis_1e-16_ohm_m2": 17.0}, "structure": {"cell": {"a": 4.425, "c": 3.266}, "sites": [["Zr", "1a", 0, 0, 0], ["Au", "1d", "1/3", "2/3", 0.5], ["Al", "1f", "2/3", "1/3", 0.5]], "relaxed_in": "r²SCAN", "starting_structure": "a calculated one from the Open Quantum Materials Database"}, "ground_state": {"method": "r²SCAN", "program": "dft", "energy_above_hull_meV_per_atom": 8, "magnetic_order": "none"}, "notes_on_the_results": {"notes": ["The plasma frequency is 3.69 eV in the ab plane and 5.19 along c, with a root mean square of 4.25. On their own k-mesh, these sums have 0.50 states per eV and atom at the Fermi level.", "The resistivity times λ is 17.0 × 10⁻¹⁶ Ω m² in the ab plane and 10.9 along c, with a harmonic mean of 14.4.", "The remaining notes are on the crystal's structure and ground state.", "The crystal lies 8 meV per atom above another structure of this formula, one from Alexandria in space group Pnma."]}, "run_times": {"this_property": ["r²SCAN single point with band energies, 3 runs (3 atoms, 972 k-points): from 8 s (bands at 320 k-points) to 20 s (bands at 297 k-points) on 4 vCPUs, summing to 46 s.", "BoltzTraP2, band interpolation and Boltzmann transport, 2 runs (3 atoms, 3 bands): 6 s (128 irreducible k-points) and 7 s (297 irreducible k-points) on 4 vCPUs (Intel Xeon).", "Together these used 3.9 vCPU-minutes."]}}